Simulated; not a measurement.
{"formula": "RbMnCrSe3", "space_group": "P2_1/m", "property": "band gap", "method": {"name": "HSE06, without phonons or spin–orbit coupling", "program": "dft", "known_error": "In our tests on 44 magnetic insulators of 3d metals, HSE06 missed the measured gap, mostly an edge of absorption, by 0.7 eV on average, and was usually too wide."}, "notes": ["Whether the gap is direct is judged in the zone of the magnetic cell, which is twice as large as the crystal's primitive cell and folds its bands.", "HSE06 can open a false gap in a magnetic chalcogenide, pnictide or intermetallic compound of V, Cr, Fe, Co or Ni that is really a metal, or make a real gap far too wide: in one of our tests three times the measured one.", "The remaining notes are on the crystal's structure and ground state.", "r²SCAN+rVV10 can choose the wrong magnetic order, or give one to a crystal that really has none."], "structure": {"cell": {"a": 8.621, "b": 3.87, "c": 9.817, "beta": 113.29}, "sites": [["Rb", "2e", 0.2345, 0.25, 0.2526], ["Mn", "2e", 0.0788, 0.25, 0.6129], ["Cr", "2e", 0.6733, 0.25, 0.1406], ["Se", "2e", 0.1295, 0.25, 0.8732], ["Se", "2e", 0.5229, 0.25, 0.8651], ["Se", "2e", 0.77, 0.25, 0.4412]], "relaxed_in": "r²SCAN+rVV10", "starting_structure": "a calculated one from the Alexandria database"}, "values": {"band_gap_eV": 1.91, "gap_type": "indirect, but nearly direct", "least_direct_gap_eV": 1.94}, "ground_state": {"method": "r²SCAN+rVV10", "program": "dft", "energy_above_hull_meV_per_atom": 31, "band_gap_eV": 1.21, "magnetic_order": "antiferromagnetic"}, "run_times": {"this_property": ["HSE06 single point with band energies (24 atoms, 18 k-points, bands at 8 k-points, spin-polarised): 62 s on 32 vCPUs (Intel Xeon)."]}}